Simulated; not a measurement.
{"formula": "RhOF", "space_group": "Pmmn", "property": "effective masses", "method": {"name": "r²SCAN+rVV10 without spin–orbit coupling or phonons, as the bare bands' conductivity masses, averaged over each edge's carriers at 300 K", "program": "The DFT code and BoltzTraP2 26.3.1", "known_error": "We have no test on the edges of a gap that may lie between d levels, whose masses depend strongly on the functional."}, "notes": ["The layers lie in the ab plane.", "A carrier's mass is the harmonic mean over directions.", "The distance to the next band is the least at one k-point, among the states within 0.1 eV of the edge."], "caution": "Some of these results are doubtful; see the notes after them.", "structure": {"origin_choice": 2, "cell": {"a": 3.087, "b": 4.016, "c": 5.502}, "sites": [["Rh", "2a", 0.25, 0.25, 0.157], ["O", "2b", 0.25, 0.75, 0.0806], ["F", "2b", 0.25, 0.75, 0.6058]], "relaxed_in": "r²SCAN+rVV10", "starting_structure": "a calculated one from the Open Quantum Materials Database"}, "values": {"electron_mass_mₑ": 0.44, "electron_masses_by_direction_mₑ": {"along b": 0.15, "along a": 5.2, "along c": 8.2}, "electron_mass_within_layers_mₑ": 0.3, "electron_density_of_states_mass_mₑ": 1.7, "effective_density_of_conduction_states_at_300_K_per_cm3": 5.6e+19, "conduction_bottom_at": "Γ", "distance_to_the_next_conduction_band_eV": 0.44, "hole_mass_mₑ": 0.43, "hole_masses_by_direction_mₑ": {"along b": 0.16, "along a": 2.6, "along c": 3.8}, "hole_mass_within_layers_mₑ": 0.3, "hole_density_of_states_mass_mₑ": 1.1, "effective_density_of_valence_states_at_300_K_per_cm3": 2.9e+19, "valence_top_at": "Γ", "distance_to_the_next_valence_band_eV": 0.78}, "ground_state": {"method": "r²SCAN+rVV10", "program": "dft", "energy_above_hull_meV_per_atom": 65, "magnetic_order": "none"}, "notes_on_the_results": {"notes": ["The gap of these bands, 0.54 eV, is well under HSE06's with spin–orbit coupling, 2.13, but HSE06 can overstate the gaps of such compounds, so either may be the nearer.", "The remaining notes are on the crystal's structure and ground state.", "In our tests on compounds of Rh, Ir, Pd, Pt or Au with oxygen or a halogen, so narrow a gap in r²SCAN+rVV10 was typically 45 to 65% narrower than HSE06's, which may itself be too wide."]}, "run_times": {"this_property": ["r²SCAN+rVV10 single point with band energies, 5 runs (6 atoms, 300 k-points): from 8 s (bands at 144 k-points) to 11 s (bands at 320 k-points) on 4 vCPUs (AMD EPYC), summing to 49 s.", "BoltzTraP2, band interpolation and Boltzmann transport (6 atoms, 4 bands, 559 irreducible k-points): 10 s on 4 vCPUs (Intel Xeon).", "Together these used 3.9 vCPU-minutes."]}}